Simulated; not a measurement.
{"formula": "Sr2MnMoO6", "space_group": "P1", "property": "electric field gradients and quadrupole couplings", "method": {"name": "r²SCAN+U (U = 1.7 eV on Mn and 2.7 eV on Mo)", "program": "dft", "known_error": "In our tests on 74 crystals, none a known magnet or with a U, 83 quadrupole couplings lay typically 10% from the measured ones, but small ones can be far off, and in four salts with nearly degenerate d orbitals Fe's Mössbauer splittings were mostly 1.6 to 3 times too large."}, "notes": ["The gradients are for atoms at rest. Vzz is the tensor's principal value of largest size. A coupling is the size of eQVzz/h, for the isotope's tabulated quadrupole moment Q (Stone, IAEA, INDC(NDS)-0833, 2021). A site's number counts its element's sites in the structure's order.", "The gradients are those of the magnetic state, whose order, uneven filling of the orbitals or slight distortion can give a site a gradient or an asymmetry that the structure's symmetry forbids. Where it makes a site's atoms differ, the largest is given. An NQR line leaves out the hyperfine field of that order, which would split it.", "The remaining notes are on the crystal's structure and ground state.", "The gap in r²SCAN+U may be too narrow, but a U on Mo or W can also open a gap in a crystal that is really a metal.", "r²SCAN+U can choose the wrong magnetic order, or give one to a crystal that really has none."], "caution": "Some of these results are doubtful; see the notes after them.", "structure": {"cell": {"a": 5.591, "b": 5.678, "c": 9.78, "alpha": 73.02, "beta": 72.82, "gamma": 59.67}, "sites": [["Sr", "1a", 0, 0, 0], ["Sr", "1a", 0.2309, 0.2261, 0.2698], ["Sr", "1a", 0.4816, 0.4804, 0.5346], ["Sr", "1a", 0.7431, 0.7534, 0.7556], ["Mn", "1a", 0.1147, 0.1161, 0.6403], ["Mn", "1a", 0.6153, 0.6168, 0.1389], ["Mo", "1a", 0.3666, 0.3753, 0.8978], ["Mo", "1a", 0.8581, 0.8536, 0.3837], ["O", "1a", 0.0199, 0.5354, 0.0318], ["O", "1a", 0.0144, 0.9531, 0.4912], ["O", "1a", 0.1932, 0.6937, 0.2559], ["O", "1a", 0.2125, 0.2923, 0.7808], ["O", "1a", 0.2674, 0.757, 0.7556], ["O", "1a", 0.4556, 0.0231, 0.0291], ["O", "1a", 0.4895, 0.0271, 0.5205], ["O", "1a", 0.5613, 0.4808, 0.9765], ["O", "1a", 0.6654, 0.7341, 0.3092], ["O", "1a", 0.7513, 0.1901, 0.2542], ["O", "1a", 0.7509, 0.1988, 0.7541], ["O", "1a", 0.9653, 0.4912, 0.5216]], "relaxed_in": "r²SCAN+U (U = 1.7 eV on Mn and 2.7 eV on Mo)", "starting_structure": "a calculated one from the Materials Project"}, "values": {"sites": {"Sr1": {"Vzz_1e21_V_per_m2": -3.54, "asymmetry": 0.68, "isotope": "87Sr", "quadrupole_coupling_size_MHz": 26.1, "highest_NQR_line_MHz": 4.18}, "Sr2": {"Vzz_1e21_V_per_m2": 4.23, "asymmetry": 0.67, "isotope": "87Sr", "quadrupole_coupling_size_MHz": 31.2, "highest_NQR_line_MHz": 5.0}, "Sr3": {"Vzz_1e21_V_per_m2": -4.98, "asymmetry": 0.33, "isotope": "87Sr", "quadrupole_coupling_size_MHz": 36.8, "highest_NQR_line_MHz": 6.07}, "Sr4": {"Vzz_1e21_V_per_m2": -4.59, "asymmetry": 0.57, "isotope": "87Sr", "quadrupole_coupling_size_MHz": 33.8, "highest_NQR_line_MHz": 5.49}, "Mn1": {"Vzz_1e21_V_per_m2": -1.28, "asymmetry": 0.2, "Vzz_axis": "at 82° to its shortest bond (to O)", "isotope": "55Mn", "quadrupole_coupling_size_MHz": 10.2, "highest_NQR_line_MHz": 3.04}, "Mn2": {"Vzz_1e21_V_per_m2": 0.55, "asymmetry": 0.95, "Vzz_axis": "at 58° to its shortest bond (to O)", "isotope": "55Mn", "quadrupole_coupling_size_MHz": 4.42, "highest_NQR_line_MHz": 1.18}, "Mo1": {"Vzz_1e21_V_per_m2": -2.12, "asymmetry": 1.0, "isotope": "95Mo", "quadrupole_coupling_size_MHz": 1.13, "highest_NQR_line_MHz": 0.299}, "Mo2": {"Vzz_1e21_V_per_m2": -6.9, "asymmetry": 0.24, "isotope": "95Mo", "quadrupole_coupling_size_MHz": 3.67, "highest_NQR_line_MHz": 1.09}, "O1": {"Vzz_1e21_V_per_m2": -4.3, "asymmetry": 0.91, "isotope": "17O", "quadrupole_coupling_size_MHz": 2.66, "highest_NQR_line_MHz": 0.715}, "O2": {"Vzz_1e21_V_per_m2": 1.92, "asymmetry": 0.41, "isotope": "17O", "quadrupole_coupling_size_MHz": 1.19, "highest_NQR_line_MHz": 0.346}, "O3": {"Vzz_1e21_V_per_m2": 2.16, "asymmetry": 0.33, "isotope": "17O", "quadrupole_coupling_size_MHz": 1.34, "highest_NQR_line_MHz": 0.394}, "O4": {"Vzz_1e21_V_per_m2": 1.67, "asymmetry": 0.85, "isotope": "17O", "quadrupole_coupling_size_MHz": 1.03, "highest_NQR_line_MHz": 0.279}, "O5": {"Vzz_1e21_V_per_m2": 7.02, "asymmetry": 0.25, "isotope": "17O", "quadrupole_coupling_size_MHz": 4.35, "highest_NQR_line_MHz": 1.29}, "O6": {"Vzz_1e21_V_per_m2": -4.39, "asymmetry": 0.76, "isotope": "17O", "quadrupole_coupling_size_MHz": 2.72, "highest_NQR_line_MHz": 0.747}, "O7": {"Vzz_1e21_V_per_m2": 5.4, "asymmetry": 0.27, "isotope": "17O", "quadrupole_coupling_size_MHz": 3.34, "highest_NQR_line_MHz": 0.989}, "O8": {"Vzz_1e21_V_per_m2": -2.57, "asymmetry": 0.94, "isotope": "17O", "quadrupole_coupling_size_MHz": 1.59, "highest_NQR_line_MHz": 0.425}, "O9": {"Vzz_1e21_V_per_m2": 3.29, "asymmetry": 0.63, "isotope": "17O", "quadrupole_coupling_size_MHz": 2.04, "highest_NQR_line_MHz": 0.573}, "O10": {"Vzz_1e21_V_per_m2": 1.8, "asymmetry": 0.79, "isotope": "17O", "quadrupole_coupling_size_MHz": 1.11, "highest_NQR_line_MHz": 0.305}, "O11": {"Vzz_1e21_V_per_m2": 7.16, "asymmetry": 0.22, "isotope": "17O", "quadrupole_coupling_size_MHz": 4.43, "highest_NQR_line_MHz": 1.32}, "O12": {"Vzz_1e21_V_per_m2": 5.12, "asymmetry": 0.32, "isotope": "17O", "quadrupole_coupling_size_MHz": 3.17, "highest_NQR_line_MHz": 0.932}}}, "ground_state": {"method": "r²SCAN+U", "program": "dft", "energy_above_hull_meV_per_atom": 11, "magnetic_order": "antiferromagnetic"}, "notes_on_the_results": {"notes": ["By Löwdin's projections, Mn1's d orbitals hold 5.05 electrons, and dxy + dx²−y² − (dxz + dyz)/2 − dz² is −0.37, with z along the axis of Vzz; Mn2's d orbitals hold 5.20 electrons, and dxy + dx²−y² − (dxz + dyz)/2 − dz² is +0.01, with z along the axis of Vzz. These counts move charge from anions to cations, so they compare only between sites with like neighbours, and to about 0.03 electron. A positive imbalance makes Vzz more positive, but uneven p orbitals, which aren't counted, often outweigh it.", "Where the asymmetry is near 1, Vzz's sign and axis say little.", "The remaining notes are on the crystal's structure and ground state.", "Started from a learned potential's guess instead, DFT relaxes the crystal into another form, with space group C2/m and 12.83 Å³ per atom, which is 8 meV per atom lower.", "The crystal lies 11 meV per atom above another structure of this formula, a measured one (COD 1532956) in space group P2_1/c.", "The electrons with a U may settle in several states, and this is the lowest that a search found in this cell."]}, "run_times": {"this_property": ["r²SCAN+U single point with electric field gradients (40 atoms, 84 k-points, spin-polarised): 3.8 min on 16 vCPUs (AMD EPYC).", "r²SCAN+U single point (40 atoms, 84 k-points, spin-polarised): 5.5 min on 16 vCPUs (AMD EPYC).", "Together these used 2.5 vCPU-hours."]}}